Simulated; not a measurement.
{"formula": "CdTeO3", "space_group": "Pnma", "property": "relaxed structure and ground state", "method": {"name": "r²SCAN+rVV10", "program": "dft", "spin_orbit_shift_from": {"band gap": "r²SCAN+rVV10+SOC", "formation energy": "r²SCAN+rVV10+SOC"}, "in_general": "The crystal is relaxed with density functional theory in a plane-wave PAW code, using r²SCAN+rVV10, with spin. That is r²SCAN, a meta-GGA functional, with the nonlocal rVV10 term for dispersion forces. DFT starts from a learned potential's guess (PET-MAD or PET-OMat) where that lies near the starting structure, and from the starting structure too where the guess goes far. A few collinear magnetic orders are tried wherever a moment survives, and the relaxation keeps the starting symmetry unless such an order lowers it. All this is at 0 K, for perfectly ordered crystals, without zero-point energy, spin–orbit coupling or a Hubbard U."}, "structure": {"cell": {"a": 7.396, "b": 14.485, "c": 11.01}, "sites": [["Cd", "8d", 0.0382, 0.0003, 0.2315], ["Cd", "8d", 0.2155, 0.1326, 0.9797], ["Te", "4c", 0.1987, 0.25, 0.2342], ["Te", "4c", 0.4192, 0.25, 0.7302], ["Te", "8d", 0.1904, 0.0866, 0.5], ["O", "4c", 0.1566, 0.25, 0.8526], ["O", "4c", 0.3549, 0.25, 0.099], ["O", "8d", 0.0174, 0.6498, 0.3332], ["O", "8d", 0.0586, 0.1522, 0.1727], ["O", "8d", 0.0846, 0.5995, 0.0771], ["O", "8d", 0.1349, 0.5201, 0.5921], ["O", "8d", 0.232, 0.5087, 0.869]], "relaxed_in": "r²SCAN+rVV10", "starting_structure": "a measured one from the Crystallography Open Database", "before_relaxation": {"space_group": "Pnma", "cell": {"a": 7.458, "b": 14.522, "c": 11.046}, "sites": [["Cd", "8d", 0.0352, 0.0007, 0.2329], ["Cd", "8d", 0.2169, 0.133, 0.98], ["Te", "4c", 0.1909, 0.25, 0.2336], ["Te", "4c", 0.4254, 0.25, 0.7301], ["Te", "8d", 0.194, 0.085, 0.5002], ["O", "4c", 0.16, 0.25, 0.8448], ["O", "4c", 0.3478, 0.25, 0.0982], ["O", "8d", 0.0145, 0.6492, 0.3335], ["O", "8d", 0.0596, 0.1525, 0.1743], ["O", "8d", 0.0875, 0.5951, 0.074], ["O", "8d", 0.1376, 0.5192, 0.5932], ["O", "8d", 0.2314, 0.508, 0.8686]]}}, "values": {"volume_Å3_per_atom": 14.74, "density_g_per_cm3": 6.49, "formation_energy_eV_per_atom": -1.291, "cohesive_energy_eV_per_atom": 3.77, "band_gap_eV": 3.04, "least_direct_gap_eV": 3.13, "formation_energy_with_spin_orbit_eV_per_atom": -1.279, "band_gap_with_spin_orbit_eV": 3.02, "magnetic_order": "none"}, "measured": ["Measured at 293 K: a = 7.458 Å, b = 14.522 Å and c = 11.046 Å (Poupon et al., Dalton Transactions, 2017; COD 7041643). The relaxed volume is 1.4% smaller. In the measured cell, the relaxed fractional coordinates put every atom within 0.09 Å of its measured place."], "notes_on_the_results": {"notes": ["Relaxed CdTeO₃: space group Pnma, 80 atoms in the primitive cell, 14.74 Å³ per atom, 6.49 g/cm³", "Neighbours: Cd1 has 7 O (6 at 2.26 to 2.45 and 1 at 2.88 Å). Cd2 has 7 O at 2.25 to 2.56 Å. Te1 and Te3 have 3 O at 1.88 to 1.92 Å [TeO₃ trigonal pyramid]. Te2 has 4 O (2 at 1.90, 1 at 1.98 and 1 at 2.36 Å). O1 has 2 Te at 1.98 and 2.36 Å and 2 Cd at 2.25 Å. O2, O3, O4 and O5 have 1 Te at 1.88 to 1.90 Å and 2 Cd at 2.26 to 2.56 Å. O6 has 1 Te at 1.89 Å and 3 Cd (1 at 2.33, 1 at 2.34 and 1 at 2.88 Å). O7 has 1 Te at 1.92 Å and 3 Cd (1 at 2.28, 1 at 2.29 and 1 at 2.39 Å). The shortest Cd–Cd distance is 3.40 Å.", "Formation energy: −1.291 eV per atom, from hcp Cd (space group P6_3/mmc), trigonal Te (space group P3_121) and O₂ molecules.", "Magnetism: no moments survive from a start with parallel spins.", "Band gap (r²SCAN+rVV10): 3.04 eV, indirect, from Γ to a point near k = (0.33, 0, 0). At their nearest, the two edges' k-points lie 0.28 Å⁻¹ apart. The least direct gap is 3.13 eV, at a point near k = (0.17, 0, 0). Here k is in the reciprocal axes of the conventional cell.", "Band gap in r²SCAN+rVV10, with spin–orbit coupling: 3.02 eV, against 3.04 eV without it. With it the least direct gap is 3.10 eV.", "In r²SCAN+rVV10 the coupling raises the formation energy by 0.012 eV per atom, to −1.279."]}, "run_times": {"this_calculation": ["The learned potential PET-MAD, first guess at the structure, which DFT may not use (80 atoms): 26 s on 4 vCPUs (AMD EPYC).", "r²SCAN+rVV10 single point, 3 runs (80 atoms): from 22 s (8 k-points) to 61 s (12 k-points, spin-polarised) on 16 vCPUs, summing to 2.0 min.", "r²SCAN+rVV10 relaxation (80 atoms, 12 k-points, 8 steps): 2.4 min on 16 vCPUs (Intel Xeon).", "r²SCAN+rVV10 single point with band energies, 4 runs (80 atoms, 12 k-points): from 22 s (bands at 7 k-points) to 41 s (bands at 29 k-points) on 16 vCPUs (AMD EPYC), summing to 2.0 min.", "r²SCAN+rVV10+SOC single point with band energies (80 atoms, 8 k-points, bands at 13 k-points): 5.5 min on 16 vCPUs (Intel Xeon).", "Together these used 3.2 vCPU-hours."]}}